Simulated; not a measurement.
{"formula": "La3ScIn2", "space_group": "Ibam", "property": "relaxed structure and formation energy", "method": {"name": "r²SCAN", "program": "dft", "known_error": "On alloys and other crystals with few anions or none in our tests, it missed measured formation enthalpies by 0.05 eV per atom and volumes by 1.5% on average. Its competing phases and elements may have used any of our builds. Put on one zero, their energies agreed within 0.13 meV per atom in nine of ten, but about one magnetic run in fifty ended in another state."}, "notes": ["A learned potential took the relaxation's first steps, and DFT finished it. No distortion of lower symmetry was looked for, except any that an order of spins or orbitals brings, so the crystal may be unstable against one.", "The hull is built from a list of measured and predicted phases of these elements, in the same method. Most of those were relaxed by a learned potential and then loosely by DFT, which in a few left the potential's cell as it was.", "In our tests the cohesive energies of 22 transition metals missed by 0.4 eV per atom on average, and a compound carries its elements' errors in proportion.", "The states at the Fermi level are averaged over about 0.1 eV.", "A label such as La1 counts that element's sites, in the structure's order.", "The formation energy is relative to double hcp La, hcp Sc (ferromagnetic in r²SCAN, unlike the real metal; the moments lower that metal by about 40 meV per Sc atom) and tetragonal In.", "Our list of phases has no other structure of this formula, so none was compared.", "r²SCAN can give a metal moments that are too large, or that the real one lacks, and can choose the wrong order."], "structure": {"cell": {"a": 6.798, "b": 17.06, "c": 6.726}, "sites": [["La", "4a", 0, 0, 0.25], ["La", "8j", 0.2517, 0.1782, 0], ["Sc", "4b", 0.5, 0, 0.25], ["In", "8j", 0.2295, 0.3733, 0]], "relaxed_in": "r²SCAN", "before_relaxation": {"source": "a calculated one from the Alexandria database", "space_group": "Ibam", "cell": {"a": 6.786, "b": 16.793, "c": 6.731}, "sites": [["La", "4a", 0, 0, 0.25], ["La", "8j", 0.2424, 0.1753, 0], ["Sc", "4b", 0.5, 0, 0.25], ["In", "8j", 0.225, 0.3721, 0]]}}, "values": {"formation_energy_eV_per_atom": -0.44, "energy_above_hull_meV_per_atom": 53, "cohesive_energy_eV_per_atom": 3.88, "band_gap_eV": 0.0, "states_at_fermi_level_per_eV_per_atom": 0.59, "unenhanced_sommerfeld_coefficient_mJ_per_K2_per_mol_of_atoms": 1.38, "density_g_per_cm3": 5.89, "volume_Å3_per_atom": 32.5, "magnetic_order": "ferromagnetic", "kind_of_order_is_decided_in_this_method": true, "net_moment_μB_per_formula_unit": 2.24, "dimensions_of_bonding": 3, "is_polar": false, "nearest_neighbours_Å": {"Sc–In": 3.15, "La–In": 3.3}, "neighbours": {"La1": "4 In at 3.30 Å, 6 La (2 at 3.36 and 4 at 3.87 Å) and 2 Sc at 3.40 Å [cuboctahedron]", "La2": "5 In at 3.33 to 3.66 Å, 2 Sc at 3.86 Å and 6 La (2 at 3.87, 2 at 4.16 and 2 at 4.19 Å)", "Sc": "4 In at 3.15 Å, 2 Sc at 3.36 Å and 6 La (2 at 3.40 and 4 at 3.86 Å) [cuboctahedron]", "In": "2 Sc at 3.15 Å and 7 La at 3.30 to 3.66 Å"}, "lowest_mixture_of_other_formulas": [{"formula": "La5In3", "space_group": "I4/mcm", "share_of_atoms": 0.667, "formation_energy_eV_per_atom": -0.547, "structure_is_by_analogy": true}, {"formula": "Sc3In", "space_group": "P6_3/mmc", "share_of_atoms": 0.222, "formation_energy_eV_per_atom": -0.382, "structure_is_from": "the Materials Project"}, {"formula": "La3In", "space_group": "P6_3/mmc", "share_of_atoms": 0.111, "formation_energy_eV_per_atom": -0.392, "structure_is_by_analogy": true}], "energy_above_that_mixture_meV_per_atom": 53}, "notes_on_the_results": {"notes": ["The La₃In in the mixture lies 6 meV per atom below a measured form, which is in space group Pm-3m (COD 1538828)."]}, "run_times": {"relaxation_and_ground_state": ["The learned potential PET-MAD, first guess at the structure, which DFT may not use (12 atoms): 13 s on 4 vCPUs (AMD EPYC).", "r²SCAN single point, 2 runs (12 atoms): 39 s (32 k-points, spin-polarised) and 42 s (120 k-points, light settings) on 4 vCPUs (Intel Xeon).", "r²SCAN single point, 21 runs (spin-polarised): from 13 s to 3.0 min (both of those: 12 atoms, 120 k-points, light settings) on 16 vCPUs, summing to 22 min.", "r²SCAN relaxation, 2 runs (spin-polarised, 5 steps): 33 s (12 atoms, 120 k-points) and 83 s (24 atoms, 60 k-points) on 16 vCPUs (Intel Xeon).", "r²SCAN single point, 2 runs (12 atoms, 120 k-points, spin-polarised, light settings): 7.5 to 7.8 min each on 16 vCPUs (Intel Xeon).", "r²SCAN single point with band energies (12 atoms, 240 k-points, bands at 110 k-points, spin-polarised): 92 s on 16 vCPUs (Intel Xeon).", "Together these used 11 vCPU-hours."]}}